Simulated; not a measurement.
{"material": "amorphous SiO₂/largely crystalline HfO₂ with an oxide layer of 75% Nd and 25% Mo", "family": "dipole layers between amorphous silica and largely crystalline hafnia", "design": {"dopant": "Nd", "codopant": "Mo", "share": 25}, "added_cations_1e14_per_cm2": {"Mo": 1.81, "Nd": 5.44}, "method": "Learned potentials made this structure. NEP89 quenched the two films, and PET-MAD relaxed them, and then, with every mass set to 25 u, melted the middle of the stack at 5000 K, held it at 3200 K for 4.5 ps, cooled it to 1400 K in 9 ps and then to 100 K, and relaxed it. r²SCAN in our DFT code at 500 eV (PAW, Γ point, dipole correction) then relaxed it for up to 12 steps, towards 0.12 eV/Å. Atoms tagged 0 stayed where the potentials put them, and those tagged 2 moved as one body. The undoped stacks' and crystalline oxides' values were calculated beforehand in our DFT code, with the same PAW files. A threshold shift is the vacuum step of a blank, which is the same stack with a layer of HfO₂, less this stack's. The learned potential is poor for open 4f shells, so it melted La in place of Nd, and only the DFT relaxation tells the two apart. There Nd is trivalent, with its 4f electrons held in the core, so their levels are left out of the gap.", "check_against_measurements": "This method missed its check: for six elements, differences between mean shifts were 0.32 V off, where 0.25 was allowed and predicting no change gives 0.44. That supports a large change's direction, and not its size. The other quantities are unchecked. No measured shift was compared for Mo. No measured shift was compared for Nd.", "limits": "There is no silicon channel, gate metal or fixed charge, and the layer was put at the interface by hand. The potentials have no explicit long-range electrostatics. PET-MAD's energies favour large dipoles more than r²SCAN's do, so it probably exaggerates differences between layers. The slab's free faces can set its gap. The melt's height is fixed by an assumed volume for each oxide, which the added thickness mostly repeats.", "note": "This is one small glass. Its step scatters from glass to glass by 0.6 to 1.2 V, depending on the layer, so only the mean of many is a prediction. A state's shares are as our DFT code divides it among the atoms, and another division would give other shares.", "caution": "Some of these results are doubtful; see the notes after them.", "zero_of_the_shifts": "The blank only adds HfO₂ to HfO₂, which should shift nothing, yet its vacuum step lies 0.26 ± 0.05 V from that of the stack with no layer, for an unknown cause. So the zero of these shifts is unsure by about that much, and those from the blank were mostly more negative than the measured ones.", "threshold_shift_of_all_cells_V": {"mean": -0.444, "standard_error": 0.076, "cells": 126, "mean_from_the_stack_with_no_layer": -0.181}, "r2SCAN": {"vacuum_step_hafnia_less_silica_eV": -1.193, "slab_gap_eV": 3.11, "highest_filled_state_shares": {"Si": 0.01, "O": 0.96, "Hf": 0.01, "Nd": 0.02, "Mo": 0.0}, "lowest_empty_state_shares": {"Si": 0.01, "O": 0.37, "Hf": 0.0, "Nd": 0.03, "Mo": 0.58}, "threshold_shift_V": -0.423, "largest_force_left_eV_per_angstrom": 0.111, "dopants": {"Mo": {"effective_coordination_number": 4.5, "oxygen_bond_angstrom": 1.844, "share_of_its_oxygens_on_Si": 0.2, "share_of_its_oxygens_on_Hf": 0.2}, "Nd": {"effective_coordination_number": 5.34, "oxygen_bond_angstrom": 2.368, "share_of_its_oxygens_on_Si": 0.48, "share_of_its_oxygens_on_Hf": 0.41}}, "Si_O_Si_bridges": 41, "oxygens_on_one_Si": 14, "O_O_bonds": 0}, "structure_from_the_learned_potentials": {"cell_angstrom": [10.5, 10.5, 30.0], "elements": "Si O Si O O O O O O Si O O O O Si Si O Si O Si O O O O Si O Si Si O O Si O O Si Si Si O O O Si O Si O O O Si Si Si Si O O O O O O O O O O O Si Si O O Si O O Si O O O O Hf O O O O O O O O O O O Hf Hf Hf O Hf O O O O O Hf Hf O O Hf O Hf O O O Hf O O O O Hf Hf O O Hf O O O O Hf Hf O O Hf Hf O O Hf O O Hf O O O Hf Hf O O O Hf O Hf O Hf O Nd O Mo O O O Mo O O Nd O O Nd O Nd O Nd Nd O O O O O", "tags": "11101010110010101110000110000110000010011010110111100110111000100001110011112122211211121222111221212222121122212221211121121112211112211221222211111111111111111111111", "positions_angstrom": [[3.041, 9.861, 16.281], [0.012, 0.934, 10.666], [2.426, 0.397, 13.299], [9.895, 1.526, 6.365], [7.391, 5.586, 12.664], [2.95, 8.216, 5.643], [6.405, 9.555, 12.43], [3.954, 6.67, 9.068], [9.227, 2.398, 12.506], [10.049, 1.049, 12.278], [7.539, 0.433, 5.597], [5.524, 9.154, 5.568], [3.658, 8.377, 16.206], [8.316, 4.594, 8.009], [6.853, 8.974, 11.034], [4.426, 3.384, 8.891], [3.405, 4.116, 12.341], [6.956, 5.308, 8.631], [1.984, 2.565, 10.584], [0.412, 2.685, 6.908], [1.203, 8.597, 7.554], [1.874, 0.763, 8.532], [1.94, 2.366, 6.492], [6.326, 6.749, 8.073], [8.137, 6.202, 11.375], [10.326, 4.081, 6.343], [7.068, 9.426, 6.038], [8.041, 10.284, 8.638], [0.317, 2.795, 8.537], [5.623, 8.323, 10.144], [4.313, 4.422, 15.682], [9.375, 7.399, 7.588], [2.1, 6.208, 7.137], [9.219, 7.242, 5.971], [4.06, 9.236, 6.298], [2.875, 1.327, 7.342], [1.148, 7.876, 14.507], [3.12, 4.274, 8.562], [8.546, 5.795, 5.646], [2.083, 7.914, 13.216], [4.205, 0.213, 17.113], [1.636, 7.568, 6.364], [7.941, 7.796, 11.266], [5.764, 4.244, 8.538], [7.249, 5.518, 10.194], [3.304, 2.751, 11.519], [8.265, 1.59, 6.474], [5.132, 7.733, 8.704], [0.522, 6.74, 10.694], [4.561, 2.896, 10.442], [7.578, 10.131, 10.146], [0.289, 7.352, 5.438], [3.415, 0.221, 6.299], [9.721, 5.896, 11.197], [1.567, 10.165, 16.956], [9.588, 9.929, 8.302], [1.429, 7.163, 11.93], [3.391, 1.433, 12.492], [9.041, 10.338, 12.919], [7.849, 1.303, 8.052], [10.303, 8.498, 8.352], [2.657, 5.803, 8.612], [1.456, 5.891, 9.684], [7.112, 9.356, 7.67], [8.732, 4.411, 6.465], [4.313, 8.902, 7.849], [8.168, 8.371, 5.437], [1.005, 1.728, 9.6], [0.904, 0.975, 13.201], [0.009, 8.049, 9.88], [4.19, 2.051, 7.988], [7.878, 3.098, 5.972], [4.369, 10.134, 19.179], [7.813, 3.369, 20.638], [6.233, 0.957, 18.9], [9.489, 4.823, 14.749], [0.811, 4.379, 24.562], [4.279, 3.407, 20.575], [4.313, 4.379, 24.562], [0.812, 9.628, 24.563], [9.564, 1.97, 22.553], [4.345, 0.867, 20.813], [2.539, 3.72, 18.697], [7.812, 9.627, 24.562], [7.918, 10.087, 19.314], [4.301, 4.902, 19.105], [6.103, 7.525, 20.446], [4.314, 9.627, 24.562], [2.605, 7.548, 20.427], [6.063, 9.945, 22.743], [6.061, 1.972, 22.553], [9.564, 9.944, 22.742], [7.825, 8.653, 20.727], [2.672, 9.016, 18.965], [0.748, 4.958, 19.205], [2.562, 8.477, 24.133], [4.309, 7.187, 24.5], [8.003, 5.385, 17.122], [9.564, 3.228, 24.135], [0.38, 5.235, 17.127], [4.313, 5.812, 23.032], [7.815, 4.378, 24.563], [7.815, 7.186, 24.503], [4.314, 1.938, 24.51], [9.624, 7.581, 20.481], [2.562, 4.696, 22.744], [4.314, 6.093, 20.802], [2.49, 1.087, 18.906], [9.564, 4.692, 22.74], [6.063, 3.227, 24.136], [9.564, 8.476, 24.134], [4.424, 8.643, 20.643], [0.813, 7.186, 24.507], [4.314, 0.565, 23.037], [2.557, 7.223, 22.549], [9.549, 6.167, 19.145], [0.814, 1.937, 24.508], [6.184, 8.938, 18.69], [7.813, 4.908, 19.195], [0.852, 10.114, 19.064], [2.565, 1.975, 22.555], [9.495, 3.686, 18.767], [9.561, 2.255, 20.383], [2.563, 3.229, 24.137], [0.802, 0.854, 20.832], [0.856, 8.669, 20.592], [2.52, 2.324, 20.447], [6.064, 4.695, 22.745], [6.064, 7.22, 22.551], [6.06, 2.328, 20.429], [7.707, 6.094, 20.898], [0.785, 3.42, 20.593], [7.844, 0.839, 20.906], [7.814, 0.562, 23.035], [0.812, 5.814, 23.033], [9.533, 0.908, 18.883], [6.074, 6.274, 18.852], [7.813, 1.936, 24.505], [0.814, 0.565, 23.036], [2.908, 0.315, 14.88], [7.815, 5.812, 23.033], [9.566, 7.22, 22.551], [6.063, 8.477, 24.133], [2.564, 9.948, 22.746], [7.713, 3.499, 13.646], [0.881, 6.142, 20.905], [9.442, 4.225, 16.372], [2.721, 4.453, 15.4], [2.488, 6.251, 18.851], [4.465, 5.466, 16.981], [7.534, 10.067, 14.063], [4.555, 2.896, 16.162], [2.476, 9.415, 12.685], [6.336, 1.538, 16.579], [6.524, 1.07, 14.106], [8.1, 10.456, 15.713], [2.075, 6.635, 16.133], [3.451, 7.11, 13.587], [4.793, 5.84, 12.452], [6.932, 8.469, 14.699], [2.22, 2.261, 16.693], [6.198, 7.061, 16.576], [9.562, 8.935, 18.848], [5.414, 4.99, 14.625], [10.467, 2.752, 16.356], [6.046, 3.71, 18.814], [7.919, 3.087, 15.95]]}, "structure_after_r2SCAN": {"cell_angstrom": [10.5, 10.5, 30.0], "elements": "Si O Si O O O O O O Si O O O O Si Si O Si O Si O O O O Si O Si Si O O Si O O Si Si Si O O O Si O Si O O O Si Si Si Si O O O O O O O O O O O Si Si O O Si O O Si O O O O Hf O O O O O O O O O O O Hf Hf Hf O Hf O O O O O Hf Hf O O Hf O Hf O O O Hf O O O O Hf Hf O O Hf O O O O Hf Hf O O Hf Hf O O Hf O O Hf O O O Hf Hf O O O Hf O Hf O Hf O Nd O Mo O O O Mo O O Nd O O Nd O Nd O Nd Nd O O O O O", "tags": "11101010110010101110000110000110000010011010110111100110111000100001110011112122211211121222111221212222121122212221211121121112211112211221222211111111111111111111111", "positions_angstrom": [[3.373, 10.031, 16.123], [0.048, 0.914, 10.625], [2.62, 0.43, 13.178], [9.895, 1.526, 6.365], [7.44, 5.637, 12.606], [2.95, 8.216, 5.643], [6.445, 9.73, 12.416], [3.954, 6.67, 9.068], [9.418, 2.435, 12.502], [10.192, 1.077, 12.243], [7.539, 0.433, 5.597], [5.524, 9.154, 5.568], [3.969, 8.547, 16.064], [8.316, 4.594, 8.009], [6.836, 9.045, 11.045], [4.426, 3.384, 8.891], [3.309, 4.229, 12.211], [6.95, 5.32, 8.615], [2.002, 2.571, 10.542], [0.412, 2.685, 6.908], [1.203, 8.597, 7.554], [1.874, 0.763, 8.532], [1.94, 2.366, 6.492], [6.31, 6.76, 8.06], [8.171, 6.283, 11.337], [10.326, 4.081, 6.343], [7.068, 9.426, 6.038], [8.041, 10.284, 8.638], [0.317, 2.795, 8.537], [5.617, 8.347, 10.159], [4.651, 4.493, 15.507], [9.375, 7.399, 7.588], [2.1, 6.208, 7.137], [9.219, 7.242, 5.971], [4.06, 9.236, 6.298], [2.875, 1.327, 7.342], [1.431, 8.048, 14.442], [3.12, 4.274, 8.562], [8.546, 5.795, 5.646], [2.295, 7.984, 13.107], [4.571, 0.404, 16.879], [1.636, 7.568, 6.364], [7.931, 7.87, 11.267], [5.764, 4.244, 8.538], [7.269, 5.589, 10.164], [3.306, 2.829, 11.466], [8.265, 1.59, 6.474], [5.128, 7.743, 8.718], [0.57, 6.79, 10.694], [4.595, 2.95, 10.436], [7.562, 10.174, 10.135], [0.289, 7.352, 5.438], [3.415, 0.221, 6.299], [9.752, 5.971, 11.195], [1.92, 10.446, 16.802], [9.588, 9.929, 8.302], [1.507, 7.256, 11.886], [3.524, 1.526, 12.406], [9.185, 10.358, 12.871], [7.849, 1.303, 8.052], [10.303, 8.498, 8.352], [2.657, 5.803, 8.612], [1.459, 5.904, 9.679], [7.112, 9.356, 7.67], [8.732, 4.411, 6.465], [4.313, 8.902, 7.849], [8.168, 8.371, 5.437], [1.017, 1.732, 9.581], [1.07, 0.922, 13.106], [0.026, 8.082, 9.88], [4.19, 2.051, 7.988], [7.878, 3.098, 5.972], [4.734, 10.471, 18.96], [8.209, 3.726, 20.38], [6.595, 1.232, 18.669], [9.747, 4.989, 14.507], [1.212, 4.777, 24.293], [4.665, 3.77, 20.316], [4.714, 4.777, 24.293], [1.213, 10.026, 24.294], [9.965, 2.368, 22.284], [4.74, 1.243, 20.575], [2.902, 4.015, 18.425], [8.213, 10.025, 24.293], [8.316, 10.405, 19.038], [4.687, 5.204, 18.838], [6.497, 7.871, 20.186], [4.715, 10.026, 24.293], [2.998, 7.86, 20.151], [6.464, 10.343, 22.474], [6.462, 2.37, 22.284], [9.965, 10.343, 22.473], [8.214, 9.02, 20.469], [3.061, 9.327, 18.743], [1.135, 5.293, 18.914], [2.963, 8.875, 23.864], [4.71, 7.586, 24.231], [8.329, 5.748, 16.889], [9.964, 3.626, 23.866], [0.702, 5.589, 16.853], [4.714, 6.211, 22.763], [8.216, 4.776, 24.294], [8.216, 7.584, 24.234], [4.715, 2.336, 24.241], [10.008, 7.92, 20.215], [2.963, 5.095, 22.475], [4.675, 6.443, 20.541], [2.932, 1.385, 18.686], [9.964, 5.09, 22.471], [6.464, 3.626, 23.867], [9.964, 8.875, 23.865], [4.832, 9.0, 20.396], [1.214, 7.584, 24.238], [4.715, 0.964, 22.768], [2.958, 7.621, 22.28], [9.938, 6.482, 18.911], [1.214, 2.335, 24.239], [6.607, 9.191, 18.393], [8.189, 5.247, 18.918], [1.231, 10.422, 18.847], [2.966, 2.373, 22.286], [9.86, 4.007, 18.472], [9.943, 2.605, 20.106], [2.964, 3.628, 23.868], [1.205, 1.225, 20.575], [1.246, 9.007, 20.36], [2.904, 2.685, 20.182], [6.465, 5.093, 22.476], [6.465, 7.619, 22.282], [6.46, 2.669, 20.163], [8.103, 6.47, 20.627], [1.156, 3.778, 20.314], [8.241, 1.202, 20.623], [8.215, 0.961, 22.766], [1.213, 6.213, 22.764], [9.938, 1.231, 18.628], [6.401, 6.549, 18.652], [8.214, 2.334, 24.236], [1.215, 0.963, 22.767], [3.183, 0.436, 14.719], [8.216, 6.21, 22.764], [9.967, 7.618, 22.282], [6.464, 8.876, 23.864], [2.965, 10.347, 22.476], [7.96, 3.643, 13.613], [1.303, 6.493, 20.62], [9.816, 4.465, 16.158], [3.056, 4.527, 15.262], [2.891, 6.556, 18.538], [4.912, 5.72, 16.606], [7.685, 10.209, 13.975], [4.861, 3.067, 16.23], [2.758, 9.456, 12.55], [6.675, 1.764, 16.412], [6.782, 1.301, 14.019], [8.216, 10.548, 15.671], [2.526, 6.731, 15.88], [3.623, 7.09, 13.456], [4.912, 5.718, 12.327], [7.161, 8.576, 14.539], [2.615, 2.41, 16.515], [6.574, 7.433, 16.49], [9.963, 9.25, 18.6], [5.642, 4.66, 14.242], [10.922, 3.074, 16.117], [6.438, 4.008, 18.563], [8.272, 3.309, 15.892]]}, "notes_on_the_results": {"known_limit": "Where our DFT code holds a lanthanide's 4f shell in the core, it uses pslibrary's PAW files with an added f projector. That projector was set by agreement with VASP, so a repeat in VASP isn't wholly independent. "}, "run_times": ["melt and quench of 2 cells with the learned potential PET-MAD, 64 runs (167 atoms): 3,159 to 6,174 s each on 4 vCPUs (AMD EPYC).", "r²SCAN relaxation in our DFT code, 128 runs (167 atoms): 173 to 892 s each on 16 vCPUs (AMD EPYC, Intel Xeon).", "HSE06 single point in our DFT code, 4 runs (167 atoms): 528 to 905 s each on 16 vCPUs (AMD EPYC)."]}